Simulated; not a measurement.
{"formula": "CdIn4As4Se", "space_group": "R3m", "property": "Raman spectrum", "method": {"name": "harmonic modes at Γ, from force constants by displacements in r²SCAN+rVV10, and Born charges and Raman tensors by perturbation theory in r²SCAN, with Placzek's formula for a powder's areas at 532 nm and 300 K, off resonance", "program": "The DFT code, with our own scripts for the modes, their symmetries and their areas", "known_error": "In our tests on 40 insulators, half of 110 measured Raman lines were met within 1.4%, and nine in ten within 7%."}, "notes": ["Strongest means of largest area. Widths aren't calculated, and a narrow line may stand taller.", "Only a few kinds of bond are examined in naming a mode's motion, so it may also stretch others.", "Stability away from Γ wasn't calculated."], "caution": "Some of these results are doubtful; see the notes after them.", "structure": {"cell": {"a": 4.299, "c": 52.852}, "sites": [["Cd", "3a", 0, 0, 0], ["In", "3a", 0, 0, 0.1983], ["In", "3a", 0, 0, 0.3986], ["In", "3a", 0, 0, 0.5978], ["In", "3a", 0, 0, 0.7984], ["As", "3a", 0, 0, 0.049], ["As", "3a", 0, 0, 0.2484], ["As", "3a", 0, 0, 0.4488], ["As", "3a", 0, 0, 0.8486], ["Se", "3a", 0, 0, 0.6474]], "relaxed_in": "r²SCAN+rVV10", "starting_structure": "a calculated one, made by putting other elements into a structure from the Materials Project or the Crystallography Open Database and relaxing it with the learned potential PET-OMat"}, "values": {"lines_allowed_by_symmetry": 18, "strongest_line_cm-1": null, "strongest_line_percent_of_area": null, "strongest_line_efficiency_1e-9_per_cm_per_sr": null, "total_efficiency_1e-9_per_cm_per_sr": null, "lines": [{"frequency_cm-1": 29, "symmetry": "E", "area_percent_of_strongest": null, "kinetic_energy_and_motion": "In 45%, As 27%, Cd 18%"}, {"frequency_cm-1": 30, "symmetry": "E", "area_percent_of_strongest": null, "kinetic_energy_and_motion": "In 38%, Cd 25%, As 24%"}, {"frequency_cm-1": 38, "symmetry": "E", "area_percent_of_strongest": null, "kinetic_energy_and_motion": "In 55%, As 32%"}, {"frequency_cm-1": 41, "symmetry": "E", "area_percent_of_strongest": null, "kinetic_energy_and_motion": "In 64%, As 36%"}, {"frequency_cm-1": 78, "symmetry": "A1", "area_percent_of_strongest": null, "kinetic_energy_and_motion": "In 56%, As 33%"}, {"frequency_cm-1": 80, "symmetry": "A1", "area_percent_of_strongest": null, "kinetic_energy_and_motion": "In 43%, As 23%, Cd 21%"}, {"frequency_cm-1": 133, "symmetry": "A1", "area_percent_of_strongest": null, "kinetic_energy_and_motion": "In 49%, Cd 27%, As 15%"}, {"frequency_cm-1": 140, "symmetry": "A1", "area_percent_of_strongest": null, "kinetic_energy_and_motion": "In 73%, As 16%"}, {"frequency_cm-1": 154, "symmetry": "E", "area_percent_of_strongest": null, "kinetic_energy_and_motion": "Se 64%, Cd 36%"}, {"frequency_cm-1": 202, "symmetry": "A1", "area_percent_of_strongest": null, "kinetic_energy_and_motion": "Se 35%, In 30%, As 28%; stretches In–Se"}, {"frequency_cm-1": 208, "symmetry": "A1", "area_percent_of_strongest": null, "kinetic_energy_and_motion": "As 76%, In 23%"}, {"frequency_cm-1": 212, "symmetry": "A1", "area_percent_of_strongest": null, "kinetic_energy_and_motion": "As 68%"}, {"frequency_cm-1": 215, "symmetry": "E", "area_percent_of_strongest": null, "kinetic_energy_and_motion": "As 62%, In 38%"}, {"frequency_cm-1": 216, "symmetry": "E", "area_percent_of_strongest": null, "kinetic_energy_and_motion": "As 62%, In 38%"}, {"frequency_cm-1": 217, "symmetry": "E", "area_percent_of_strongest": null, "kinetic_energy_and_motion": "As 64%, In 36%"}, {"frequency_cm-1": 219, "symmetry": "E", "area_percent_of_strongest": null, "kinetic_energy_and_motion": "As 63%, In 37%"}, {"frequency_cm-1": 225, "symmetry": "A1", "area_percent_of_strongest": null, "kinetic_energy_and_motion": "As 55%, In 28%"}, {"frequency_cm-1": 227, "symmetry": "A1", "area_percent_of_strongest": null, "kinetic_energy_and_motion": "As 53%, In 35%"}], "optical_modes_by_where_symmetry_allows_them": {"Raman and infrared": "9A1 + 9E"}, "mean_electronic_permittivity": null}, "ground_state": {"method": "r²SCAN+rVV10", "program": "dft", "energy_above_hull_meV_per_atom": 8, "magnetic_order": "none"}, "notes_on_the_results": {"notes": ["In r²SCAN+rVV10 the crystal has almost no gap, so any laser would be in resonance.", "In r²SCAN+rVV10 the least direct gap is only 0.14 eV, under our limit of 0.3 eV, below which the response to a field may not be converged.", "In r²SCAN+rVV10 the least direct gap is only 0.14 eV, under our limit of 0.7 eV, below which a response of third order depends strongly on the gap, and may not be converged. So the lines' areas, the permittivity and any longitudinal frequency are unsettled, and nothing that rests on them counts as a value.", "Its lines under 50 cm⁻¹ aren't counted among the strongest, in the shares or in the efficiencies. They lie close to the laser's own line, and their areas go nearly as the inverse square of an unsure frequency. As calculated, and in percent of the strongest line above 50 cm⁻¹, those areas are 3 at 29, 10 at 30, 6 at 38 and 1 at 41 cm⁻¹.", "By the unsettled areas, the line of largest area above 50 cm⁻¹, at 225 cm⁻¹ and of symmetry A1, has an efficiency of 62338 × 10⁻⁹ per cm and steradian, and 21% of the area of all the transverse lines above 50 cm⁻¹. Together, they have 302834 × 10⁻⁹ per cm and steradian.", "The line at 215 cm⁻¹ is 95% as strong as the strongest, so a small error could make them change places.", "In the vibration at 225 cm⁻¹, with the largest move of an atom taken as 0.1 Å, the first-order changes of length include +0.10 Å for Cd–As (2.59 Å long), +0.07 Å for In–Se (2.62 Å long), −0.15 to +0.05 Å for In–As (2.62 to 2.65 Å long, and changing most at 2.65) and −0.03 Å for Cd–Se (2.68 Å long).", "For the three strongest lines above 50 cm⁻¹ by the unsettled areas, the sites with at least 15% of the kinetic energy are: As4 (35%) and In4 (15%) in the A1 line at 225 cm⁻¹; As1 (59%) and In2 (36%) in the E line at 215 cm⁻¹; As3 (21%), As1 (16%) and As2 (16%) in the A1 line at 227 cm⁻¹. An element's sites are numbered in the structure's order.", "With a least direct gap of only 0.14 eV in r²SCAN+rVV10, the Raman strengths are rough, and in our test a gap of 1.2 eV gave ZnO the wrong strongest line. They grow fast as a gap narrows, so any error in the gap shows in them, and a laser of 2.33 eV that is near the real gap, or above it, gives other strengths, by resonance.", "Polar modes are given at their transverse frequencies, with only the Raman area that is scattered within about 15 cm⁻¹ of those. Their longitudinal and oblique waves scatter at other frequencies, up to 235 cm⁻¹, and are left out of the lines, the total and the shares.", "The remaining notes are on the crystal's structure and ground state.", "In r²SCAN+rVV10, a gap as narrow as this crystal's is often half the real one, or less."]}, "run_times": {"this_property": ["r²SCAN+rVV10 finite-difference Γ-point phonons with their ground state (10 atoms, 169 k-points): 2.4 min on 16 vCPUs (AMD EPYC).", "r²SCAN+rVV10 finite-difference Γ-point phonons with their ground state (10 atoms, 675 k-points): 6.7 min on 16 vCPUs (AMD EPYC).", "r²SCAN DFPT permittivity and Born charges with their ground state (10 atoms, 169 k-points, 800-point k-mesh for the density and further k-points of its own for the field's response): 3.1 min on 16 vCPUs (AMD EPYC).", "r²SCAN DFPT Raman tensors and χ⁽²⁾ with their ground state (10 atoms, 49 k-points, 392-point k-mesh for the density and further k-points of its own for the field's response): 32 min on 16 vCPUs (AMD EPYC).", "Together these used 12 vCPU-hours."]}}